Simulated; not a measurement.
{"property": "capture of carriers at a defect's level", "host": "wurtzite AlN", "formula": "AlN", "space_group": "P6_3mc", "defect": "Ge on a site of Al next to Hf on a site of Al", "symbol": "Ge_Al–Hf_Al", "level": "(-1/-2)", "series": ["Capture at the levels of Ge_Al–Hf_Al in wurtzite AlN", "Capture at the (-1/-2) level of Ge_Al in wurtzite AlN, alone and with a neighbouring defect", "Capture at the (-1/-2) level of Hf_Al in wurtzite AlN, alone and with a neighbouring defect"], "method": "Every value is calculated by DFT, and not measured, in our plane-wave PAW DFT code. Each is under its method's name: the screened hybrid HSE06; DD-r²SCAN, which is r²SCAN with a share of 1/ε∞ = 0.236 of unscreened exact exchange; the middle-range hybrid HISS; or plain r²SCAN, whose gap is too narrow. The cell has 160 sites, on r²SCAN's lattice, with one mean-value k-point and smooth cutoffs centred on 480 eV (HSE06 and HISS) and 510 eV (DD-r²SCAN and r²SCAN). Each charge's start came from a search of many sites, shapes and spins in r²SCAN and HSE06, on an earlier build. HSE06 relaxed those starts. To find two states that a downhill path joins, one charge's structure is then given the other charge and relaxed. Each method relaxed both states at those spins, and followed each along the line through the minima, with closed shells kept unpolarised. Lower electronic states were searched for at both minima's structures, and not at the other points. The points take a looser SCF tolerance than the default, which moved a test's energy by under 0.2 meV. Where the carrier leaves its orbital on the defect, the difference of the two curves is extended as a straight line. Levels have Kumagai and Oba's correction (Phys. Rev. B 89, 195205), and count from that method's own band edges. The ions beyond the cell are added, as a second vibration that a point charge displaces, to the relaxation energies, Huang–Rhys factors, light, barriers and cross-sections. Cross-sections follow Alkauskas, Yan and Van de Walle (Phys. Rev. B 90, 075202), on each method's anharmonic curves. All take HSE06's electron–phonon coupling with the bands within 26 meV of the edge, uncorrected for the cell's charge, and a point charge's Sommerfeld factor at HSE06's harmonic mean mass. That analysis is by our own code. There is no spin–orbit coupling, dispersion term, vibrational entropy or narrowing of the gap by vibrations.", "lab_check": {"result": "This kind missed most of the marks that were set before it was compared with measurements. Only its levels passed. The figures are HSE06's, mostly for Si, Ge and GaN, and no gate oxide or silicon nitride was checked.", "levels": "Passed in HSE06 and DD-r²SCAN, and missed in the other two. 55 of 57 were found, and missed by 0.13 eV on average (10% of the gap), and by up to 0.67. DD-r²SCAN's missed by 0.13, HISS's by 0.18 and r²SCAN's by 0.28. Differences within a host missed by 0.14 eV, which is 90% of their mean size, though those over 0.2 eV had the right sign in 93% of pairs. The only three in oxides (Ga₂O₃ and ZnO) were all about 0.4 eV too shallow (34 to 71% of their depth). HSE06's gaps of GaN and AlN are 8% too narrow, and the other hybrids' 5 to 16% too wide. Oxides' gaps may be further off.", "relaxation_energies": "Missed. 20 were too large by 0.17 eV on average (53% of the measured mean), as an offset and not a factor, and the other hybrids' were larger still. In GaN about 0.07 eV of that comes from how the measured ones are defined. Changes within a host were good to 28%, and those over 0.1 eV had the right sign in 96% of pairs. Ten phonon energies were 37% too low, largely as they leave out the ions beyond the cell.", "light": "Missed. All 16 energies were too low, by 0.45 eV on average (17%; DD-r²SCAN's missed by 12% and HISS's by 11%) and by up to 1.3 in ZnO, though changes over 0.2 eV within a host all had the right sign. Ten widths in GaN were within 11% on average, but their order was unreliable.", "cross_sections": "Missed badly. 30 of 44 got a value. The 16 that release under three times their relaxation energy were off by a median factor of 10, and by up to 10⁵. The other 14 were off by a median factor of about 6,000, and by up to 10¹⁰ or more, nearly all too low, as were all 7 at attractive centres.", "barriers": "Missed. The cross-sections' own had a value for only 11, which missed by 0.02 eV on average, or as much as their size. Of the 16 classical barriers on the curves, 8 were under 0.1 eV, and the rest were 0.12 to 2.3 eV. So a high barrier or a small cross-section here doesn't show that the real capture is slow."}, "known_error": "A random sample, of 69 levels of 25 defects, was repeated in HSE06 in a cell about twice as large, at one k-point. In gaps over 2 eV the levels moved by 0.3% of the gap on average, the relaxation energies by 1.5% of their mean and the barriers by 5% of theirs. In narrower gaps those were 1.3%, 7% and 27%, the last mostly in a few cases. Cross-sections typically moved under twofold, but at worst by over 10⁵ (in Ge). By the later, fuller set of those repeats, about one in nine distances between the minima, and one in seven Huang–Rhys factors, moved by 10% or more. Searching 26 crossings in all coordinates changed their barriers by about 20% of their mean, and lowered 5 by over 0.1 eV. In a small cell, VASP's HSE06 repeated 172 sums of the two relaxation energies to 0.3% of their mean in the wider gaps, and to 0.5% in the narrower. In one more it ended in another electronic state, and was 55% higher. A barrier that rests on an extended curve is rough. Searching 61 defects again, with three times the random moves, found a lower state at 7 of their 183 stable charges (4%).", "definitions": "Q is the mass-weighted distance along the straight line from the higher charge's minimum (x = 0) to the lower's (x = 1). A charge's relaxation energy is its energy at the other's structure above its own minimum. Its phonon energy is from the cell's curvature along Q about that minimum, and its Huang–Rhys factor counts the phonons in its relaxation. A barrier on the curves is the least classical energy at which the two states meet, with the carrier at its band's edge. Tunnelling or a crossing off the line can make a real activation energy far lower, and a repulsive centre's field adds to it. Marcus's is (released − λ)²/4λ, for the mean relaxation energy λ, where the two are within twofold. A capture is inverted if it releases more than the final charge's relaxation energy. Light's energies are vertical ones, between the level and that band's edge. They're given where they lie in the gap and both charges keep the carrier on the defect, and don't show that it glows. A width is at half height, for a Gaussian. It takes one vibration along the line for all those in the cell, and so is narrower than they would give wherever soft and stiff ones both take part. A cross-section is for direct capture by many phonons alone, into one final structure, and is the coefficient over √(3kT/m), with the density-of-states mass. It leaves out capture through excited or hydrogen-like states, other vibrations, Auger capture and light, so a real one can be far larger. The carrier is taken to be in its band, though many oxides trap holes by themselves. A host's atom between the sites, with an empty site beside it, has sometimes just swung aside by about 1 Å, with its bonds whole. A small v is a vacancy.", "band_gap_eV": {"HSE06": 5.59, "DD-r²SCAN": 6.65, "HISS": 6.62, "r²SCAN": 4.91}, "level_above_valence_band_eV": {"HSE06": 5.34, "DD-r²SCAN": 5.95, "HISS": 5.94, "r²SCAN": 4.79}, "distance_between_the_minima_u½Å": {"HSE06": 1.23, "DD-r²SCAN": 1.26, "HISS": 1.26, "r²SCAN": 1.25}, "longest_move_of_an_atom_Å": {"HSE06": 0.08, "DD-r²SCAN": 0.09, "HISS": 0.09, "r²SCAN": 0.09}, "part_of_each_relaxation_energy_from_ions_beyond_the_cell_eV": 0.2, "states": [{"charge": -1, "net_spin_μB": 1, "structure_in_HSE06": "One Ge lies on a 4-fold site of Al, with 3 N at 1.99 to 2.00 Å and 1 Hf at 2.59 Å. One Hf lies 0.32 Å from a 4-fold site of Al, with 4 N at 2.01 to 2.24 Å and 1 Ge at 2.59 Å. Those two atoms are 2.59 Å apart. Of the host's other atoms, these have drawn together: Al–N from 3.08 to 1.97 Å.", "relaxation_energy_eV": {"HSE06": 0.71, "DD-r²SCAN": 0.75, "HISS": 0.77, "r²SCAN": 0.71}, "phonon_energy_meV": {"HSE06": 53, "DD-r²SCAN": 54, "HISS": 55, "r²SCAN": 52}, "Huang_Rhys_factor": {"HSE06": 11.0, "DD-r²SCAN": 12.0, "HISS": 12.0, "r²SCAN": 12.0}}, {"charge": -2, "net_spin_μB": 0, "structure_in_HSE06": "One Ge lies on a 4-fold site of Al, with 3 N at 2.00 to 2.10 Å and 1 Hf at 2.48 Å. One Hf lies 0.36 Å from a 4-fold site of Al, with 4 N at 2.01 to 2.30 Å and 1 Ge at 2.48 Å. Those two atoms are 2.48 Å apart. Of the host's other atoms, these have drawn together: Al–N from 3.08 to 1.95 Å.", "relaxation_energy_eV": {"HSE06": 0.67, "DD-r²SCAN": 0.71, "HISS": 0.73, "r²SCAN": 0.66}, "phonon_energy_meV": {"HSE06": 52, "DD-r²SCAN": 53, "HISS": 54, "r²SCAN": 51}, "Huang_Rhys_factor": {"HSE06": 11.0, "DD-r²SCAN": 11.0, "HISS": 12.0, "r²SCAN": 11.0}}], "electron_capture": {"reaction": "Ge_Al–Hf_Al(-1) + e⁻ → Ge_Al–Hf_Al(-2)", "centre": "repulsive", "energy_released_eV": {"HSE06": 0.26, "DD-r²SCAN": 0.7, "HISS": 0.68, "r²SCAN": 0.12}, "barrier_on_the_curves_eV": {"HSE06": 0.07, "DD-r²SCAN": 0.0, "HISS": 0.0}, "Marcus's_barrier_eV": {"HSE06": 0.07, "DD-r²SCAN": 0.0, "HISS": 0.0, "r²SCAN": 0.12}, "absorbed_light_that_frees_the_carrier_eV": {"HSE06": 0.97, "DD-r²SCAN": 1.45, "HISS": 1.45, "r²SCAN": 0.83}, "doubts_on_the_cross_section": "With the coupling at Ge_Al–Hf_Al(-1) instead, HSE06 gives 4.5e-20 cm².", "direct_multiphonon_cross_section_at_300_K_cm²": {"HSE06": 2.8e-21, "DD-r²SCAN": 2.9e-20, "HISS": 2.7e-20, "r²SCAN": 4.2e-22}, "its_range_among_the_hybrids_in_decades": 1.0, "in_HSE06": {"coupling_eV_per_u½Å": 0.0013, "coupling_taken_at": "Ge_Al–Hf_Al(-2)", "Sommerfeld_factor_at_300_K": 0.0077, "coefficient_at_300_K_cm³_per_s": 6e-14, "cross_section_cm²": {"150 K": 5.5e-22, "450 K": 6.4e-21}, "its_activation_energy_near_300_K_eV": 0.06}}, "hole_capture": {"reaction": "Ge_Al–Hf_Al(-2) + h⁺ → Ge_Al–Hf_Al(-1)", "centre": "attractive", "energy_released_eV": {"HSE06": 5.34, "DD-r²SCAN": 5.95, "HISS": 5.94, "r²SCAN": 4.79}, "barrier_on_the_curves_eV": {"HSE06": "over 2.5", "DD-r²SCAN": "over 2.5", "HISS": "over 2.5", "r²SCAN": "over 2.5"}, "Marcus's_barrier_eV": {"HSE06": "over 2.5", "DD-r²SCAN": "over 2.5", "HISS": "over 2.5", "r²SCAN": "over 2.5"}, "emitted_light_eV": {"HSE06": 4.62, "DD-r²SCAN": 5.2, "HISS": 5.17, "r²SCAN": 4.08}, "its_width_at_0_K_eV": {"HSE06": 0.53, "DD-r²SCAN": 0.54, "HISS": 0.55, "r²SCAN": 0.53}, "doubts_on_the_cross_section": "In HSE06 the capture releases over three times its relaxation energy, where one vibration gives far too little, and other routes usually take over. The coupling along the line is very weak, as it is where symmetry forbids it, so other vibrations, or a band just past the edge, may carry the capture. An attractive centre often captures much faster through its hydrogen-like states.", "direct_multiphonon_cross_section_at_300_K_cm²": {"HSE06": "under 1e-24", "DD-r²SCAN": "under 1e-24", "HISS": "under 1e-24", "r²SCAN": "under 1e-24"}, "in_HSE06": {"coupling_eV_per_u½Å": 0.0027, "coupling_taken_at": "Ge_Al–Hf_Al(-1)", "Sommerfeld_factor_at_300_K": 32.0}}, "agreement_between_methods": {"the_level_lies": {"in the gap's upper half": "HSE06, DD-r²SCAN, HISS and r²SCAN"}, "the_lower_barrier_on_the_curves_is": {"the electron's": "HSE06, DD-r²SCAN, HISS and r²SCAN"}, "the_electron's_capture_is": {"not inverted": "HSE06, DD-r²SCAN, HISS and r²SCAN"}, "the_hole's_capture_is": {"inverted": "HSE06, DD-r²SCAN, HISS and r²SCAN"}, "range_of_λ_among_the_hybrids_as_percent_of_its_mean": 8}, "atoms_in_HSE06": {"orbital_that_takes_the_carrier": "By Löwdin's projections at x = 0.5 and one k-point, which can make like atoms differ, it has 41% on Hf1 (mostly d) and 16% on Ge1 (mostly p), and 2% on the half of the atoms that is furthest from the defect.", "bonds_and_near_distances_that_change_most_Å_from_-1_to_-2": ["Ge1–Hf1 2.594 → 2.478", "N3–Ge1 1.997 → 2.102", "N2–Ge1 1.995 → 2.085", "N7–Hf1 2.238 → 2.297", "N9–Al2 1.910 → 1.950", "N8–Al1 1.906 → 1.944"], "columns": "atom | place at x = 0, in Å from the defect's middle | move to x = 1, in Å | moments at x = 0 and 1, in μB | Bader charges likewise", "nearest_atoms": ["Ge1 | 0.62 0.36 -1.08 | -0.05 -0.04 0.05 | 0.14 0.00 | 0.88 0.50", "Hf1 | -0.62 -0.36 1.08 | 0.01 0.00 -0.04 | 0.37 0.00 | 2.11 1.96", "N1 | -0.95 -0.55 -1.89 | -0.04 -0.03 -0.03 | 0.03 0.00 | -2.29 -2.31", "N2 | 2.30 -0.44 -1.80 | 0.04 0.01 -0.03 | 0.03 0.00 | -2.27 -2.30", "N3 | 0.77 2.22 -1.80 | 0.03 0.04 -0.03 | 0.03 0.00 | -2.27 -2.30", "N4 | 1.04 0.60 1.67 | 0.00 0.00 0.01 | 0.01 0.00 | -2.29 -2.30", "N5 | -2.49 0.52 0.69 | -0.03 0.00 0.02 | 0.03 0.00 | -2.35 -2.37", "N6 | -0.80 -2.42 0.69 | -0.02 -0.03 0.02 | 0.03 0.00 | -2.35 -2.38", "N7 | -0.83 -0.48 3.31 | 0.00 0.00 0.02 | 0.01 0.00 | -2.35 -2.37", "Al1 | -0.78 3.08 -1.12 | 0.02 -0.05 0.02 | 0.02 0.00 | 2.48 2.48", "Al2 | 2.27 -2.21 -1.13 | -0.04 0.04 0.02 | 0.02 0.00 | 2.48 2.47", "N8 | -0.78 4.89 -1.72 | 0.00 -0.01 0.01 | 0.00 0.00 | -2.48 -2.48", "N9 | 3.83 -3.13 -1.73 | -0.01 0.01 0.01 | 0.00 0.00 | -2.48 -2.48"]}, "curves_in_HSE06": {"columns": "x | Q in u½Å | the cell's energy in eV above its own minimum, of Ge_Al–Hf_Al(-1) | of Ge_Al–Hf_Al(-2). Brackets mark a point that the curve leaves out, as one charge's electrons are changing their state there or before it, and a dash one that wasn't obtained.", "points": ["-2.28 | -2.81 | 2.593 | –", "-1.67 | -2.06 | 1.397 | (2.938)", "-1.09 | -1.34 | 0.598 | 1.917", "-0.52 | -0.65 | 0.139 | 1.063", "0.00 | 0.00 | 0.000 | 0.471", "0.25 | 0.31 | 0.032 | 0.268", "0.50 | 0.62 | 0.128 | 0.121", "0.75 | 0.92 | 0.288 | 0.031", "1.00 | 1.23 | 0.513 | 0.000", "1.54 | 1.90 | 1.218 | 0.145", "2.09 | 2.58 | 2.261 | 0.607", "2.65 | 3.26 | 3.635 | 1.407", "3.22 | 3.97 | 5.406 | 2.608"]}, "host_crystal": {"primitive_cell_Å": ["3.1071 0.0000 0.0000", "-1.5536 2.6908 0.0000", "0.0000 0.0000 4.9789"], "supercell_matrix": [[-4, 0, 0], [1, -2, 2], [2, 5, 0]], "nearest_image_Å": 12.4, "means_over_directions_in_r²SCAN": {"optical_permittivity": 4.24, "static_permittivity": 8.23, "mean_longitudinal_optical_phonon_meV": 113}, "masses_of_one_band_and_valley_in_HSE06": {"electron": {"density_of_states": 0.3, "harmonic_mean": 0.3}, "hole": {"density_of_states": 1.6, "harmonic_mean": 0.64}}}, "run_times": ["HSE06 relaxation and search for lower electronic states in our DFT code, 3 runs (160 atoms): 18 to 23 s each on one H100.", "HSE06 in our DFT code: both charges' relaxations, the points of both curves, and the searches for lower electronic states (160 atoms): 132 s on one H100.", "HSE06 relaxation of the perfect supercell, and band edges in the primitive cell, in our DFT code (160 atoms): 16 s on one H200.", "HSE06 electron–phonon couplings with the band edges in our DFT code (160 atoms): 93 s on one H100.", "DD-r²SCAN in our DFT code: both charges' relaxations, the points of both curves, and the searches for lower electronic states (160 atoms): 197 s on one H100.", "DD-r²SCAN relaxation of the perfect supercell, and band edges in the primitive cell, in our DFT code (160 atoms): 17 s on one H200.", "HISS in our DFT code: both charges' relaxations, the points of both curves, and the searches for lower electronic states (160 atoms): 202 s on one H100.", "HISS relaxation of the perfect supercell, and band edges in the primitive cell, in our DFT code (160 atoms): 34 s on one H200.", "r²SCAN in our DFT code: both charges' relaxations, the points of both curves, and the searches for lower electronic states (160 atoms): 644 s on 32 vCPUs (AMD EPYC 9755).", "r²SCAN relaxation of the perfect supercell, and band edges in the primitive cell, in our DFT code (160 atoms): 12 s on one H200."]}